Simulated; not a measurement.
{"material": "amorphous Si₈₃Ca₁₇ oxide", "nominal_atomic_percent": {"Ca": 6.01, "O": 64.66, "Si": 29.33}, "how_its_cells_were_made": "The learned potential PET-MAD-S 1.6 cooled 6 melts of about 99 atoms (starting temperature 3900 to 4400 K) at 85 to 97 K/ps, with its pressure corrected to DFT's, to 45% of their starting temperature, and then to 300 K in a few ps. VASP, in r²SCAN+rVV10 without spin, then relaxed each glass's atoms and volume at 0 K. Springs kept the hot anions from pairing. So fast a quench leaves more disorder than a real glass has, and the composition may really crystallise or unmix.", "cell": "Number 3 of 6. One cell's values scatter about the glass's.", "atoms_in_the_cell": {"Ca": 6, "O": 64, "Si": 29}, "structure": {"method": "A learned potential's quench, last relaxed in r²SCAN+rVV10 by our DFT code.", "cubic_cell_side_angstrom": 11.187, "positions_angstrom": {"Ca": [[9.67, 10.2, 1.18], [8.81, 4.1, 7.88], [0.7, 5.69, 7.2], [1.31, 0.96, 2.26], [4.99, 2.45, 0.43], [5.86, 3.43, 6.31]], "O": [[7.42, 9.99, 3.17], [7.72, 4.74, 6.08], [10.53, 5.68, 1.15], [9.64, 6.18, 7.51], [5.23, 8.49, 3.04], [3.82, 3.56, 9.43], [10.16, 3.98, 10.3], [7.22, 5.0, 3.53], [1.6, 2.14, 9.22], [1.46, 4.48, 0.15], [3.11, 10.34, 10.57], [11.03, 2.47, 1.02], [7.59, 7.96, 7.6], [9.87, 2.38, 5.27], [6.85, 7.05, 5.16], [4.61, 1.56, 5.51], [6.12, 5.67, 0.14], [2.46, 8.19, 6.18], [10.95, 3.71, 7.25], [8.42, 0.29, 5.19], [3.97, 10.11, 5.46], [7.79, 2.21, 7.0], [0.75, 10.62, 0.62], [5.79, 10.22, 1.07], [1.3, 2.75, 5.24], [7.29, 2.51, 4.46], [10.28, 8.1, 0.23], [8.08, 10.15, 10.93], [8.18, 6.47, 9.69], [9.21, 9.02, 4.86], [5.02, 8.04, 6.8], [5.41, 4.9, 7.89], [3.01, 2.44, 7.07], [1.99, 5.92, 4.92], [2.7, 0.99, 4.29], [0.31, 7.83, 4.82], [0.93, 10.83, 9.12], [10.03, 7.94, 2.65], [2.7, 5.34, 7.78], [0.23, 1.15, 7.08], [0.15, 6.24, 9.86], [6.36, 8.14, 10.74], [10.09, 0.71, 2.62], [4.22, 6.0, 3.58], [2.14, 4.51, 2.71], [8.82, 1.87, 0.44], [6.35, 2.93, 1.99], [2.65, 8.03, 3.44], [5.64, 10.38, 9.69], [3.99, 6.16, 9.9], [3.57, 9.84, 8.04], [4.05, 1.08, 9.1], [3.98, 4.54, 0.84], [3.99, 7.12, 1.2], [8.96, 3.27, 2.66], [9.97, 8.31, 8.87], [3.62, 3.74, 4.8], [8.14, 6.9, 1.12], [1.25, 8.57, 10.1], [9.3, 6.33, 4.56], [10.32, 1.51, 9.52], [6.77, 9.57, 5.7], [5.0, 11.12, 3.32], [2.79, 2.34, 1.24]], "Si": [[4.05, 7.42, 2.79], [6.57, 9.75, 10.87], [7.22, 6.8, 10.97], [4.11, 10.66, 9.32], [2.93, 2.34, 5.42], [0.02, 5.07, 10.98], [6.57, 8.09, 6.35], [11.03, 7.84, 9.99], [4.51, 5.94, 0.19], [0.01, 2.53, 6.2], [1.89, 7.55, 4.8], [7.78, 5.74, 4.87], [3.0, 4.99, 4.01], [7.36, 3.43, 3.09], [3.1, 2.34, 8.66], [7.96, 10.05, 4.73], [8.34, 1.87, 5.55], [8.83, 7.24, 8.35], [5.87, 9.93, 2.65], [2.52, 3.91, 1.24], [1.5, 10.14, 10.48], [0.47, 1.11, 8.67], [4.16, 0.29, 4.64], [9.72, 7.05, 1.34], [3.77, 9.05, 6.65], [9.97, 7.75, 4.28], [10.12, 2.43, 10.81], [4.01, 5.08, 8.62], [9.63, 2.04, 1.91]]}}, "density": {"method": "The volume that VASP's r²SCAN+rVV10 gave after the learned potential's quench.", "known_error": "It was 4% from the measured density (root mean square) in 45 oxide glasses and dense films.", "g_per_cm3": 2.47}, "thermal_conductivity": {"method": "Calculated by the harmonic theory of Allen and Feldman, in r²SCAN+rVV10 without spin, by our plane-wave PAW DFT code. That relaxed the cell's atoms again at its volume, to 0.003 eV/Å, and found its force constants by perturbation theory, at 500 eV and Γ. They were interpolated to 4×4×4 wavevectors, with the long-ranged forces of the Born charges. A mode's diffusivity sums its couplings to the others by the heat flux, and we gave that sum's delta function a Gaussian's standard deviation of 1.5 meV, which is four spacings of the lower half of the modes. The modes have Bose–Einstein statistics, and the structure is frozen at every temperature. Anharmonicity, the long free paths of sound waves, any electrons' heat and a film's interfaces are left out.", "known_error": "It usually reads low, and it failed its check on films. For about 55 bulk oxide glasses at room temperature, it gave a median 0.8 of the measured value, and 0.65 to 1.1 for eight in ten. About a quarter of those were measured as diffusivities, which we multiplied by our own heat capacities. For 19 oxide and nitride films the median was 0.8 too, but that range was 0.5 to 1.6, and it predicted the changes between one laboratory's films no better than assuming none. In–Zn and In–Ga–Zn oxides read 0.45 to 0.75, and no oxide of Hf or Zr could be checked. Other temperatures are nearly unchecked, and the cold values can be much lower still, as Si₃N₄'s was at 100 K.", "at_300_k_w_per_m_k": 0.848, "along_x_y_and_z_at_300_k_w_per_m_k": [0.883, 0.843, 0.819], "by_temperature_w_per_m_k": {"100 K": 0.436, "150 K": 0.597, "200 K": 0.708, "250 K": 0.788, "300 K": 0.848, "400 K": 0.931, "500 K": 0.984, "600 K": 1.02}}, "dielectric_response": {"method": "Perturbation theory in r²SCAN+rVV10 by our DFT code, on a shifted 2×2×2 mesh, with the ions' part from the harmonic modes at Γ. One soft mode can dominate that part in a cell.", "known_error": "These weren't themselves checked against measurements. In 356 oxide cells both constants were a median 2% above those of a method in VASP, whose static constant erred by about 25% against measured oxides. That one was 1.6 to 1.8 times too high for five of nine films with much La or Zr, and only 0.4 to 0.6 of the four highest measured constants, those of Nb₂O₅, SrTa₂O₆, LaLuO₃ and a bismuth borate.", "electronic_dielectric_constant": 2.34, "static_dielectric_constant": 5.5, "mean_born_charges_e": {"Ca": 2.34, "O": -1.65, "Si": 3.16}}, "run_times": ["r²SCAN+rVV10 relaxation, perturbation theory with a field and Allen–Feldman sums in our DFT code (99 atoms): 455 s on 16 vCPUs (AMD EPYC)."]}